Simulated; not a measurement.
{"formula": "La2NiGe3", "space_group": "Pmm2", "property": "Bader charges", "method": {"name": "r²SCAN, with Bader's analysis of the density", "program": "our DFT code", "known_error": "In our tests on over 100 crystals, our DFT code's and VASP's mean charges of an element differed by 0.01 e in the median, and by about 0.3 e at most, in perchlorates, where our DFT code's match a calculation with all the electrons."}, "notes": ["Sites are numbered by element in the order of the structure's list, and are given only where an element's atoms differ by 0.05 e or more.", "A Bader charge is not an oxidation state: in a salt it's usually smaller, and in an alloy it also counts how the atoms share the space.", "Our own script averages the atoms' charges, and gives any maximum of the density on a bond between two like atoms of a non-metal or metalloid to those atoms.", "Electrons between the atoms, as in an electride, count as an atom's unless the density has a maximum there."], "structure": {"cell": {"a": 4.244, "b": 4.365, "c": 7.222}, "sites": [["La", "1a", 0, 0, 0], ["La", "1c", 0.5, 0, 0.4976], ["Ni", "1b", 0, 0.5, 0.3171], ["Ge", "1b", 0, 0.5, 0.6388], ["Ge", "1d", 0.5, 0.5, 0.1842], ["Ge", "1d", 0.5, 0.5, 0.8339]], "relaxed_in": "r²SCAN", "starting_structure": "a calculated one from the Alexandria database"}, "values": {"mean_charges_e": {"La": 1.49, "Ni": -0.59, "Ge": -0.8}, "charges_of_unlike_sites_e": {"Ge1": -0.75, "Ge2": -0.81, "Ge3": -0.84}, "mean_basin_volumes_Å3": {"La": 22.8, "Ni": 18.0, "Ge": 23.4}}, "ground_state": {"method": "r²SCAN", "program": "our DFT code", "energy_above_hull_meV_per_atom": 37, "magnetic_order": "none"}, "notes_on_the_results": {"notes": ["The remaining notes are on the crystal's structure and ground state.", "The crystal lies 37 meV per atom above another structure of this formula, one built by analogy with a form of Ce₂NiGe₃, in space group P6/mmm."]}, "run_times": {"this_property": ["Our DFT code, r²SCAN single point with Bader charges (6 atoms, 640 k-points): 76 s on 4 vCPUs (Intel Xeon)."]}}